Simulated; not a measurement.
{"formula": "SnGeTe2", "space_group": "R-3m", "property": "band gap", "method": {"name": "HSE06, without phonons or spin–orbit coupling, but for the values that name the coupling", "program": "dft"}, "notes": ["The change that spin–orbit coupling makes to the gap is from HSE06 made self-consistent with it.", "The gap with the coupling is the one to compare with measurement.", "In our tests on 16 gaps under 4 eV, HSE06 with the coupling was 0.2 eV narrower than measured on average, and it can be 1 eV narrower in an ionic crystal.", "Coordinates of k are in the reciprocal axes of the conventional cell."], "caution": "Some of these results are doubtful; see the notes after them.", "values": {"band_gap_eV": 0.43, "gap_type": "indirect, but nearly direct", "valence_top_at": "Γ", "conduction_bottom_at": "zone-boundary point k = (0, 0.5, 1)", "least_direct_gap_eV": 0.46, "least_direct_gap_at": "Γ", "band_gap_with_spin_orbit_eV": 0.18, "gap_type_with_spin_orbit": "indirect", "least_direct_gap_with_spin_orbit_eV": 0.23}, "structure": {"cell": {"a": 4.337, "c": 21.304}, "sites": [["Sn", "3a", 0, 0, 0], ["Ge", "3b", 0, 0, 0.5], ["Te", "6c", 0, 0, 0.2443]], "relaxed_in": "r²SCAN+rVV10", "starting_structure": "a calculated one from the Alexandria database"}, "ground_state": {"method": "r²SCAN+rVV10", "program": "dft", "energy_above_hull_meV_per_atom": 36, "band_gap_eV": 0.18, "band_gap_with_spin_orbit_eV": 0.0, "magnetic_order": "none"}, "notes_on_the_results": {"notes": ["In so narrow a gap the coupling may have inverted the bands, which this calculation doesn't check."], "on_the_method": {"known_error": "In our tests on 27 semiconductors to which it gave under 1 eV, HSE06 missed the measured gap by 0.2 eV on average."}}, "run_times": {"this_property": ["HSE06 single point with band energies, 4 runs (4 atoms, 108 k-points): from 9 s (bands at 3 k-points) to 12 s (bands at 7 k-points) on 16 vCPUs (AMD EPYC), summing to 44 s.", "HSE06+SOC single point (4 atoms, 108 k-points): 45 s on 16 vCPUs (AMD EPYC).", "HSE06+SOC single point with band energies, 5 runs (4 atoms, 108 k-points): from 59 s (bands at 3 k-points) to 82 s (bands at 4 k-points) on 16 vCPUs (AMD EPYC), summing to 5.7 min.", "Together these used 1.9 vCPU-hours."]}}